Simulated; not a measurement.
{"formula": "Ta2Ru3Pd3", "space_group": "Pmmm", "property": "relaxed structure and formation energy", "method": {"name": "r²SCAN", "program": "dft", "known_error": "On alloys and other crystals with few anions or none in our tests, it missed measured formation enthalpies by 0.05 eV per atom and volumes by 1.5% on average. Its competing phases and elements may have used any of our builds. Put on one zero, their energies agreed within 0.13 meV per atom in nine of ten, but about one magnetic run in fifty ended in another state."}, "notes": ["A learned potential took the relaxation's first steps, and DFT finished it. No distortion of lower symmetry was looked for, except any that an order of spins or orbitals brings, so the crystal may be unstable against one.", "The values with spin–orbit coupling rest on a further run, with no atom moved. All the others leave it out.", "The hull is built from a list of measured and predicted phases of these elements, in the same method. Most of those were relaxed by a learned potential and then loosely by DFT, which in a few left the potential's cell as it was.", "In our tests the cohesive energies of 22 transition metals missed by 0.4 eV per atom on average, and a compound carries its elements' errors in proportion.", "The states at the Fermi level are averaged over about 0.1 eV.", "A label such as Ru1 counts that element's sites, in the structure's order.", "The formation energy is relative to bcc Ta, hcp Ru and fcc Pd (ferromagnetic in r²SCAN, unlike the real metal; the moments lower that metal by about 10 meV per Pd atom).", "Our list of phases has no other structure of this formula, so none was compared.", "The relaxed crystal is itself among the listed phases, one from the Materials Project."], "values": {"formation_energy_eV_per_atom": -0.322, "energy_above_hull_meV_per_atom": 52, "cohesive_energy_eV_per_atom": 6.21, "band_gap_eV": 0.0, "states_at_fermi_level_per_eV_per_atom": 0.61, "unenhanced_sommerfeld_coefficient_mJ_per_K2_per_mol_of_atoms": 1.44, "density_g_per_cm3": 13.84, "volume_Å3_per_atom": 14.77, "magnetic_order": "none", "formation_energy_with_spin_orbit_eV_per_atom": -0.324, "band_gap_with_spin_orbit_eV": 0.0, "states_at_fermi_level_with_spin_orbit_per_eV_per_atom": 0.62, "dimensions_of_bonding": 3, "is_polar": false, "nearest_neighbours_Å": {"Ta–Ru": 2.69, "Pd–Pd": 2.72, "Ru–Pd": 2.72}, "neighbours": {"Ta": "6 Ru (2 at 2.69, 2 at 2.72 and 2 at 2.75 Å) and 6 Pd at 2.79 Å [cuboctahedron]", "Ru1": "4 Ta at 2.69 Å, 4 Pd at 2.75 Å and 4 Ru at 2.79 Å [cuboctahedron]", "Ru2": "4 Ta at 2.75 Å and 8 Pd (4 at 2.76 and 4 at 2.79 Å) [cuboctahedron]", "Ru3": "4 Pd at 2.72 Å, 4 Ta at 2.72 Å and 4 Ru at 2.79 Å [cuboctahedron]", "Pd1": "4 Pd at 2.72 Å, 4 Ta at 2.79 Å and 4 Ru at 2.79 Å [cuboctahedron]", "Pd2": "6 Ru (2 at 2.72, 2 at 2.75 and 2 at 2.76 Å), 2 Pd at 2.72 Å and 4 Ta at 2.79 Å [cuboctahedron]"}, "shortest_distances_of_other_pairs_Å": {"Ta–Ta": 3.7}, "lowest_mixture_of_other_formulas": [{"formula": "TaPd3", "space_group": "I4/mmm", "share_of_atoms": 0.5, "formation_energy_eV_per_atom": -0.481, "structure_is_from": "the Materials Project"}, {"formula": "Ta3Ru5", "space_group": "Pbam", "share_of_atoms": 0.333, "formation_energy_eV_per_atom": -0.401, "structure_is_by_analogy": true}, {"formula": "Ru", "share_of_atoms": 0.167}], "energy_above_that_mixture_meV_per_atom": 52}, "structure": {"cell": {"a": 3.894, "b": 3.997, "c": 7.589}, "sites": [["Ta", "2q", 0, 0, 0.2439], ["Ru", "1b", 0.5, 0, 0], ["Ru", "1d", 0.5, 0, 0.5], ["Ru", "1e", 0, 0.5, 0], ["Pd", "1g", 0, 0.5, 0.5], ["Pd", "2t", 0.5, 0.5, 0.2497]], "relaxed_in": "r²SCAN", "before_relaxation": {"source": "a calculated one from the Materials Project", "space_group": "Pmmm", "cell": {"a": 3.926, "b": 4.034, "c": 7.663}, "sites": [["Ta", "2q", 0, 0, 0.244], ["Ru", "1b", 0.5, 0, 0], ["Ru", "1d", 0.5, 0, 0.5], ["Ru", "1e", 0, 0.5, 0], ["Pd", "1g", 0, 0.5, 0.5], ["Pd", "2t", 0.5, 0.5, 0.2495]]}}, "notes_on_the_results": {"notes": ["No lower state came from starting with parallel or opposed spins."]}, "run_times": {"relaxation_and_ground_state": ["r²SCAN single point, 10 runs (8 atoms): from 13 s (280 k-points, light settings) to 32 s (280 k-points, spin-polarised, light settings) on 4 vCPUs (Intel Xeon), summing to 3.7 min.", "r²SCAN single point, 4 runs (16 atoms, spin-polarised, light settings): from 17 s (140 k-points) to 24 s (150 k-points) on 16 vCPUs, summing to 77 s.", "r²SCAN relaxation, 2 runs (8 atoms): 6 s (320 k-points, 5 steps) and 7 s (792 k-points, 4 steps) on 16 vCPUs (AMD EPYC).", "r²SCAN single point with band energies (8 atoms, 392 k-points, bands at 330 k-points): 7 s on 16 vCPUs (AMD EPYC).", "r²SCAN single point with density of states (8 atoms, 160 k-points, 1,280-point k-mesh for the density of states): 40 s on 4 vCPUs (Intel Xeon).", "r²SCAN+SOC single point with density of states (8 atoms, 160 k-points, 1,280-point k-mesh for the density of states): 22 s on 16 vCPUs (AMD EPYC).", "Together these used 49 vCPU-minutes."]}}